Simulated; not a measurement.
{"formula": "Ba2Pt4Zn5", "space_group": "Fmmm", "property": "electric field gradients and quadrupole couplings", "method": {"name": "r²SCAN", "program": "dft", "known_error": "These runs use's own PAW data, which differ from the ground state's."}, "notes": ["The gradients are for atoms at rest. Vzz is the tensor's principal value of largest size. A coupling is the size of eQVzz/h, for the isotope's tabulated quadrupole moment Q (Stone, IAEA, INDC(NDS)-0833, 2021). A site's number counts its element's sites in the structure's order.", "Spin–orbit coupling is left out, which can move the gradients at and beside Pt. In our tests it moved some heavy elements' by next to nothing, and Bi's in Bi₂Se₃ by over half.", "We haven't compared a gradient at Pt with measurement, so the known error doesn't cover it."], "caution": "Some of these results are doubtful; see the notes after them.", "values": {"sites": {"Ba": {"Vzz_1e21_V_per_m2": 14.9, "asymmetry": 0.01, "isotope": "137Ba", "quadrupole_coupling_size_MHz": 85.3, "highest_NQR_line_MHz": 42.6}, "Pt": {"Vzz_1e21_V_per_m2": -12.6, "asymmetry": 0.42, "Vzz_axis": "at 20° to its shortest bond (to Zn)"}, "Zn1": {"Vzz_1e21_V_per_m2": 11.5, "asymmetry": 0.09, "isotope": "67Zn", "quadrupole_coupling_size_MHz": 33.8, "highest_NQR_line_MHz": 10.1}, "Zn2": {"Vzz_1e21_V_per_m2": 9.32, "asymmetry": 0.14, "isotope": "67Zn", "quadrupole_coupling_size_MHz": 27.5, "highest_NQR_line_MHz": 8.22}, "Zn3": {"Vzz_1e21_V_per_m2": 5.67, "asymmetry": 0.39, "isotope": "67Zn", "quadrupole_coupling_size_MHz": 16.7, "highest_NQR_line_MHz": 4.88}}}, "structure": {"cell": {"a": 5.764, "b": 10.588, "c": 15.008}, "sites": [["Ba", "8i", 0, 0, 0.3497], ["Pt", "16m", 0, 0.1566, 0.1249], ["Zn", "4a", 0, 0, 0], ["Zn", "8e", 0.25, 0.25, 0], ["Zn", "8f", 0.25, 0.25, 0.25]], "relaxed_in": "r²SCAN", "starting_structure": "a calculated one from the Alexandria database"}, "ground_state": {"method": "r²SCAN", "program": "dft", "energy_above_hull_meV_per_atom": 54, "magnetic_order": "none"}, "notes_on_the_results": {"notes": ["By Löwdin's projections in the DFT code, Pt's d orbitals hold 9.35 electrons, and dxy + dx²−y² − (dxz + dyz)/2 − dz² is +0.04, with z along the axis of Vzz. These counts move charge from anions to cations, so they compare only between sites with like neighbours, and to about 0.03 electron. A positive imbalance makes Vzz more positive, but uneven p orbitals, which aren't counted, often outweigh it.", "The gradient at Pt is what is left of large parts that cancel.", "At Ba, Zn1, Zn2 and Zn3, a coarser mesh of k-points may change the gradient by up to a quarter, or by 0.04 × 10²¹ V/m² where it is small."]}, "run_times": {"this_property": ["r²SCAN single point with electric field gradients (11 atoms, 864 k-points): 49 s on 4 vCPUs (Intel Xeon).", "r²SCAN single point with electric field gradients on a coarser k-mesh as a check (11 atoms, 480 k-points): 66 s on 4 vCPUs (Intel Xeon).", "r²SCAN single point (11 atoms, 480 k-points): 14 s on 16 vCPUs (AMD EPYC).", "Together these used 11 vCPU-minutes."]}}